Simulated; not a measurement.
{"formula": "RhSbS3", "space_group": "Pnma", "property": "point defect", "of": {"defect": "interstitial H"}, "method": {"name": "DD-RSH-CAM supercell at one k-point, with the atoms held where r²SCAN left them after a search in PBEsol, and corrected for its size", "program": "VASP 6.6.1, with our DFT code for the band gap and the permittivities, and pydefect 0.10.1 for the correction", "known_error": "Hydrogen's levels were 0.13 eV from measured ones on average in eight semiconductors."}, "notes": ["Charges from +1 to −1 were calculated, in a supercell of 60 atoms whose images lie 9.5 Å apart. There, at one mean-value k-point, away from Γ, VASP relaxed twelve defect structures with PBEsol, and then, with r²SCAN, the best at each charge that the defect held. A relaxation stops, often at its first step in the second functional, once it is predicted to gain under 4 meV more in the first or 8 meV in the second, and that gain is counted. One that runs out of steps may have up to 50 meV left. The size correction (after Kumagai and Oba) uses a static permittivity of 17 to 46 by axis.", "VASP then ran DD-RSH-CAM on three of the defect's structures and on the perfect cell, with the atoms held. Those are the states that were stable in r²SCAN or might become so, and the hybrid hasn't tested any other charge. The valence-band top is the perfect cell's highest level, moved by r²SCAN's step from its k-point to the true top, and the gap of 1.2 eV is DD-RSH-CAM's by our DFT code. These values leave out spin–orbit coupling, which hardly changes the ground state's gap. DD-RSH-CAM's share of exact exchange falls from 100% at short range to 7% at long range, which is the inverse of the crystal's electronic permittivity, and is half way between at 0.4 Å. Where a band edge is made of d levels whose shell isn't full, DD-RSH-CAM's gap can be far too wide: by 1 to 3 eV in the monoxides from MnO to NiO (Liu et al., 2020, J. Phys.: Condens. Matter 32, 015502). In our tests it is 0.7 eV too wide in TiO₂, whose shell is empty, and in LiCoO₂, whose cobalt has no moment, it is 6.5 eV where HSE06 gives 4.2.", "This method can miss carriers that trap themselves on low-spin Co in its oxides, so it may miss one on Rh here, and a shallow level may in truth be deep.", "Only its likeliest places were calculated, so a lower one may have been missed. Only the nearest neighbours are listed, so longer bonds may be left out.", "A shallow level's depth isn't the hybrid's own, since the model takes its mass and permittivity from the study in r²SCAN."], "caution": "The crystal's structure or ground state is in some doubt; see the notes after the results.", "structure": {"cell": {"a": 8.754, "b": 3.666, "c": 12.498}, "sites": [["Rh", "4c", 0.1637, 0.25, 0.048], ["Sb", "4c", 0.0108, 0.25, 0.6697], ["S", "4c", 0.1745, 0.25, 0.4948], ["S", "4c", 0.2989, 0.25, 0.2109], ["S", "4c", 0.4952, 0.25, 0.6014]], "relaxed_in": "r²SCAN", "starting_structure": "a calculated one from the Alexandria database"}, "values": {"host_band_gap_eV": 1.17, "stable_charges": [1, 0], "transition_levels": [{"charges": "+1/0", "above_valence_band_eV": 1.16, "below_conduction_band_eV": 0.01, "kind": "shallow donor"}]}, "ground_state": {"method": "r²SCAN", "program": "our DFT code", "energy_above_hull_meV_per_atom": 12, "magnetic_order": "none"}, "notes_on_the_results": {"notes": ["As the Fermi level rises through the gap, the defect's charge goes from +1 to 0. (+1/0) is shallow: no deeper state of its electron was found, and a hydrogen-like model with a calculated band mass of 0.71 free-electron masses binds it by roughly 0.013 eV. No negative state was found to be stable in the gap (though −1 misses by only 0.02 eV).", "Counting from the valence-band top, the study from r²SCAN's energies, in HSE06's gap of 1.2 eV, has (+1/−1) at 1.08 eV. That puts (+1/−1) 0.17 eV below HSE06's conduction-band bottom.", "At a charge of +1, it has 1 S at 1.34 Å.", "The remaining notes are on the crystal's structure and ground state.", "Without spin–orbit coupling, a narrow gap in r²SCAN of a compound of Sb, Te, Hg or Tl can be too wide as well as too narrow."]}, "run_times": {"this_property": ["Our DFT code, r²SCAN DFPT permittivity and Born charges with their ground state (20 atoms, 60 k-points, further k-points of its own for the field's response): 56 s on 16 vCPUs (AMD EPYC).", "Our DFT code, RPA@r²SCAN dielectric matrix at one q-point with its ground state (20 atoms, 3 k-points, 1,673 empty bands, 150 eV screening cutoff): 49 s on 16 vCPUs (AMD EPYC).", "Our DFT code, DD-RSH-CAM single point, 2 runs (20 atoms, 48 k-points): 1.8 to 3.0 min each on 32 vCPUs (Intel Xeon).", "Our DFT code, DD-RSH-CAM's screened stand-in single point with band energies (20 atoms, 48 k-points, bands at 6 k-points): 5.5 min on 32 vCPUs (Intel Xeon).", "Our DFT code, r²SCAN single point (20 atoms, 30 k-points): 11 s on 4 vCPUs (Intel Xeon).", "Our DFT code, HSE06 single point with band energies (20 atoms, 48 k-points, bands at 6 k-points): 90 s on 32 vCPUs (AMD EPYC).", "Our DFT code, HSE06 single point (20 atoms, 48 k-points): 70 s on 32 vCPUs (AMD EPYC).", "Our DFT code, r²SCAN single point with band energies (20 atoms, 48 k-points, bands at 4 k-points): 37 s on 4 vCPUs (Intel Xeon).", "Our DFT code, r²SCAN DFPT Γ-point phonons, permittivity and Born charges with their ground state (20 atoms, 60 k-points, further k-points of its own for the field's response): 1.9 min on 16 vCPUs (AMD EPYC).", "pydefect, finite-size charge corrections, 14 runs: 2 to 3 s each on 4 vCPUs, summing to 29 s.", "Its runs, timed or not, include those on the perfect crystal, and the semilocal search for the defect's structures."]}}